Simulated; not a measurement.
{"formula": "YAu2Ga2", "space_group": "I4/mmm", "property": "electric field gradients and quadrupole couplings", "method": {"name": "r²SCAN", "program": "dft", "known_error": "These runs use's own PAW data, which differ from the ground state's."}, "notes": ["The gradients are for atoms at rest. Vzz is the tensor's principal value of largest size. A coupling is the size of eQVzz/h, for the isotope's tabulated quadrupole moment Q (Stone, IAEA, INDC(NDS)-0833, 2021).", "Spin–orbit coupling is left out, which can move the gradients at and beside Au. In our tests it moved some heavy elements' by next to nothing, and Bi's in Bi₂Se₃ by over half."], "caution": "Some of these results are doubtful; see the notes after them.", "values": {"sites": {"Y": {"Vzz_1e21_V_per_m2": -0.28, "asymmetry": 0.0}, "Au": {"Vzz_1e21_V_per_m2": -4.91, "asymmetry": 0.0, "Vzz_axis": "along c", "isotope": "197Au", "quadrupole_coupling_size_MHz": 65.0, "highest_NQR_line_MHz": 32.5}, "Ga": {"Vzz_1e21_V_per_m2": 0.56, "asymmetry": 0.0, "isotope": "69Ga", "quadrupole_coupling_size_MHz": 2.32, "highest_NQR_line_MHz": 1.16}}}, "structure": {"cell": {"a": 4.39, "c": 10.156}, "sites": [["Y", "2a", 0, 0, 0], ["Au", "4d", 0, 0.5, 0.25], ["Ga", "4e", 0, 0, 0.3819]], "relaxed_in": "r²SCAN", "starting_structure": "a calculated one from the Open Quantum Materials Database"}, "ground_state": {"method": "r²SCAN", "program": "dft", "energy_above_hull_meV_per_atom": 29, "magnetic_order": "none"}, "notes_on_the_results": {"notes": ["By Löwdin's projections in the DFT code, Au's d orbitals hold 9.60 electrons, and dxy + dx²−y² − (dxz + dyz)/2 − dz² is +0.02, with z along the axis of Vzz. These counts move charge from anions to cations, so they compare only between sites with like neighbours, and to about 0.03 electron. A positive imbalance makes Vzz more positive, but uneven p orbitals, which aren't counted, often outweigh it.", "The gradient at Au is less sure than the known error says. Those of linear gold(I) were 11 to 38% too small, and those of square-planar gold(III) up to 1.9 mm/s off, most of all where the measured one is near zero.", "At Y and Ga, a coarser mesh of k-points may change the gradient by up to a quarter, or by 0.04 × 10²¹ V/m² where it is small.", "The remaining notes are on the crystal's structure and ground state.", "The crystal lies 29 meV per atom above another structure of this formula, one from OQMD in space group P4/nmm."]}, "run_times": {"this_property": ["r²SCAN single point with electric field gradients (5 atoms, 4,000 k-points): 21 s on 4 vCPUs (Intel Xeon).", "r²SCAN single point with electric field gradients on a coarser k-mesh as a check (5 atoms, 2,025 k-points): 26 s on 4 vCPUs (Intel Xeon).", "r²SCAN single point (5 atoms, 864 k-points): 21 s on 4 vCPUs (Intel Xeon).", "Together these used 4.5 vCPU-minutes."]}}